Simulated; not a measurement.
{"formula": "Ca4LuO(BO3)3", "space_group": "Cm", "property": "Seebeck coefficient against doping and temperature", "of": {"carriers": "electrons"}, "method": {"name": "Boltzmann equation at a constant relaxation time, on HSE06's bands with spin–orbit coupling, as our own script fitted them to its levels and r²SCAN's", "program": "The DFT code and BoltzTraP2 26.3.1", "known_error": "In our only tests with gaps over 1 eV in r²SCAN, on three oxides and TiCoSb, whose gaps reach 2.2 eV, it fell short of all 14 measured coefficients, typically by a third."}, "notes": ["BoltzTraP2 interpolated the bands from 156 k-points that symmetry leaves distinct, and misses further points near the edges by about 1 meV.", "Each mass is that of one parabolic band with as many electrons and the same conductivity or Seebeck coefficient.", "The values without an axis are for grains of all orientations side by side. In so low a symmetry the axes are the conductivity's principal ones, which are found anew at each doping and temperature.", "While one sign of carrier conducts, the coefficient depends on how the relaxation time changes with energy, and not on its length. The second set of values has scattering in proportion to the density of states, which in doped crystals missed measurements by more, nearly always falling short, and sometimes had the wrong sign.", "The highest power factor is sought among the dopings of 10¹⁷ to 10²¹ per cm³ that give the coefficient the carriers' own sign, and leave the Fermi level within 0.5 eV of the gap.", "Doping only moves the Fermi level in the static crystal's bands, which is crude at 10²¹ per cm³. Phonon drag and polarons are left out, and whether the crystal can be so doped or so heated isn't calculated.", "The remaining notes are on the crystal's structure and ground state.", "The gap in r²SCAN is typically 20 to 30% too narrow, by our tests."], "caution": "Some of these results are doubtful; see the notes after them.", "values": {"net_doping_per_cm3": [1e+18, 1e+19, 1e+20, 1e+21], "seebeck_coefficient_microvolt_per_K": {"300 K": [-422, -230, -79, -21], "600 K": [-514, -318, -141, -39], "900 K": [-570, -373, -187, -55]}, "seebeck_coefficient_with_scattering_by_density_of_states_microvolt_per_K": {"300 K": [-369, -182, -48, 8], "600 K": [-459, -264, -91, -10], "900 K": [-509, -312, -128, -29]}, "seebeck_coefficient_by_axis_microvolt_per_K": {"best conducting": {"300 K": [-424, -232, -83, -37], "600 K": [-522, -326, -151, -62], "900 K": [-586, -389, -206, -80]}, "second": {"300 K": [-421, -229, -77, 10], "600 K": [-510, -314, -134, 8], "900 K": [-558, -360, -171, 0]}, "third": {"300 K": [-419, -227, -74, 22], "600 K": [-505, -309, -128, 24], "900 K": [-550, -352, -162, 17]}}, "conductivity_over_relaxation_time_1e18_per_ohm_m_s": {"300 K": [0.049, 0.48, 4.5, 27], "600 K": [0.046, 0.46, 4.3, 26], "900 K": [0.042, 0.42, 3.9, 25]}, "conductivity_over_relaxation_time_by_axis_1e18_per_ohm_m_s": {"best conducting": {"300 K": [0.066, 0.66, 6.4, 55], "600 K": [0.064, 0.64, 6.3, 54], "900 K": [0.062, 0.62, 6.1, 53]}, "second": {"300 K": [0.042, 0.41, 3.8, 15], "600 K": [0.039, 0.38, 3.5, 14], "900 K": [0.034, 0.34, 3.1, 13]}, "third": {"300 K": [0.038, 0.38, 3.4, 9.9], "600 K": [0.034, 0.34, 3.1, 9.3], "900 K": [0.03, 0.29, 2.6, 8.6]}}, "fermi_level_above_the_conduction_band_bottom_eV": {"300 K": [-0.06, 0.0, 0.13, 0.45], "600 K": [-0.18, -0.06, 0.11, 0.44], "900 K": [-0.32, -0.14, 0.07, 0.43]}, "conductivity_mass_in_electron_masses": {"300 K": [0.58, 0.58, 0.62, 1.1], "600 K": [0.62, 0.62, 0.66, 1.1], "900 K": [0.67, 0.67, 0.71, 1.1]}, "seebeck_mass_in_electron_masses": {"300 K": [0.57, 0.57, 0.59, 0.69], "600 K": [0.59, 0.59, 0.6, 0.65], "900 K": [0.6, 0.6, 0.61, 0.63]}, "highest_power_factor_over_relaxation_time_1e10_W_per_m_K2_s": {"300 K": 3.2, "600 K": 8.5, "900 K": 14}, "doping_at_that_power_factor_per_cm3": {"300 K": 4e+19, "600 K": 1e+20, "900 K": 2e+20}, "seebeck_coefficient_at_that_power_factor_microvolt_per_K": {"300 K": -130, "600 K": -141, "900 K": -149}, "gap_of_these_bands_eV": 6.24}, "structure": {"cell": {"a": 8.043, "b": 15.949, "c": 3.487, "beta": 101.05}, "sites": [["Ca", "4b", 0, 0.1116, 0], ["Ca", "4b", 0.1177, 0.3172, 0.3208], ["Lu", "2a", 0.3632, 0, 0.6772], ["B", "2a", 0.7293, 0, 0.3715], ["B", "4b", 0.306, 0.1935, 0.752], ["O", "2a", 0.1943, 0, 0.1], ["O", "2a", 0.5545, 0, 0.2754], ["O", "4b", 0.146, 0.1745, 0.5559], ["O", "4b", 0.3158, 0.4253, 0.4194], ["O", "4b", 0.3318, 0.2677, 0.9531], ["O", "4b", 0.4395, 0.1386, 0.7441]], "relaxed_in": "r²SCAN", "starting_structure": "a calculated one from the Open Quantum Materials Database"}, "ground_state": {"method": "r²SCAN", "program": "dft", "energy_above_hull_meV_per_atom": 7, "magnetic_order": "none"}, "notes_on_the_results": {"notes": ["The bands are r²SCAN's, corrected by a fit to HSE06's own levels at 51 k-points. Near the edges the fit misses a point that is left out of it by about 18 meV, on average.", "The bands have a gap of 6.24 eV, against a gap of 5.12 eV in r²SCAN with spin–orbit coupling.", "Within 0.3 eV of their bottom, the conduction bands have minima at Γ (one valley). Near the valence band's top the fit misses one of HSE06's own levels by 75 meV."]}, "run_times": {"this_property": ["r²SCAN+SOC single point with band energies, 6 runs (18 atoms, 48 k-points): from 17 s (bands at 9 k-points) to 47 s (bands at 74 k-points) on 16 vCPUs (AMD EPYC), summing to 3.0 min.", "Gaussian-process model of a hybrid's correction to the bands, 4 runs: 2 to 3 s each on 4 vCPUs (Intel Xeon), summing to 9 s.", "HSE06+SOC single point with band energies, 3 runs (18 atoms, 20 k-points, light settings): from 2.8 min (bands at 12 k-points) to 3.3 min (bands at 18 k-points) on 16 vCPUs (AMD EPYC), summing to 8.8 min.", "BoltzTraP2, band interpolation and Boltzmann transport (18 atoms, 28 bands, 156 irreducible k-points): 14 s on 4 vCPUs (Intel Xeon).", "BoltzTraP2, band interpolation and search for valleys (18 atoms, 28 bands, 156 irreducible k-points): 4 s on 4 vCPUs (Intel Xeon).", "Together these used 3.2 vCPU-hours."]}}